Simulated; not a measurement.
{"formula": "HfWSi", "space_group": "Pnma", "property": "optical response and colour of a metal", "method": {"name": "r²SCAN", "program": "dft", "known_error": "In our tests on 21 metals, its reflectance near 633 nm missed the measured one by 4 percentage points in the median, but by 19 to 28 in copper, TiN and AuAl₂, and in an earlier test by 38 in VN."}, "notes": ["The spectrum is that of independent particles, without local fields or spin–orbit coupling. The free electrons' damping isn't calculated, but taken as 0.1 eV. The transitions between bands are smeared by 0.1 eV, and their lifetimes, which would smooth peaks and dips, are left out.", "A reflectance is a flat surface's at normal incidence, and the colour is that of its mirror reflection in daylight. They and ε are means over polarisations. The film is free-standing and has that mean ε, and the sunlight is AM1.5G. The sphere is far smaller than the wavelength, and a value for a range is a mean over photon energy.", "The lowest plasmon is taken as the first energy at which ε₁ rises through zero with an ε₂ under 2, or under 5 if that zero is sharp. The strongest peak of energy loss can lie far higher. Over 8 eV ε₁ often grazes zero, so the plasmon can be many eV wide, and another zero could have counted. Its energy hasn't been tested against measurement."], "values": {"unscreened_plasma_energy_of_free_electrons_eV": 3.33, "least_unscreened_plasma_energy_over_polarisations_eV": 2.83, "polarisation_of_plasmon_and_onset": "along a", "lowest_plasmon_eV": 21.53, "interband_onset_eV": null, "reflectance_percent": {"450 nm": 50, "550 nm": 50, "633 nm": 51, "650 nm": 51}, "permittivity_at_633_nm": {"ε1": 5.9, "ε2": 21}, "interband_ε2": {"0.5 eV": 70, "0.75 eV": 42, "1 eV": 30, "1.25 eV": 27, "1.5 eV": 22, "2 eV": 20, "3 eV": 15, "5 eV": 11}, "colour_CIELAB": {"L*": 76, "a*": 0, "b*": 0, "C*": 0}, "sunlight_absorbed_by_an_opaque_piece_percent": 45, "daylight_through_a_10_nm_film_percent": 22, "width_of_hyperbolic_range_eV": 0.0, "absorption_of_a_small_sphere_in_water_um2_per_um3": {"400 to 700 nm": 12, "700 to 1350 nm": 5.2}, "mean_interband_ε2_from_800_to_2500_nm": 35}, "structure": {"cell": {"a": 6.905, "b": 3.502, "c": 8.158}, "sites": [["Hf", "4c", 0.0417, 0.25, 0.1668], ["W", "4c", 0.1332, 0.25, 0.5605], ["Si", "4c", 0.2564, 0.25, 0.86]], "relaxed_in": "r²SCAN", "starting_structure": "a calculated one from the Materials Project"}, "ground_state": {"method": "r²SCAN", "program": "dft", "energy_above_hull_meV_per_atom": 0, "magnetic_order": "none"}, "notes_on_the_results": {"notes": ["The free electrons' plasma energy is 3.33 eV (3.8 along a, 2.8 along b and 3.3 along c). The plasmon is given for light polarised along a, where the crystal conducts best. That polarisation's ε₁ first rises through zero at 1.45 eV, but with an ε₂ of 24 that is too damped to count as a plasmon. The lowest zero that is sharp, or has little loss, is the plasmon at 21.53 eV.", "For light polarised along a, the ε₂ of the transitions between bands is already over 1 at 0.3 eV, the lowest energy that is looked at, so no onset is given. A clear window, in which it stays under 1 just above the plasmon, is looked for only where the plasmon lies under 5 eV.", "The absorption of a small sphere of it in water has no strong, clear peak between 0.5 and 5 eV, but rises to 48 μm² per μm³ by 5 eV. The sphere's plasmon needs ε₁ near −3.5 and a small ε₂.", "From 5.78 eV to 8 eV, the highest that is looked at, ε₁ is negative for one polarisation and positive for another, and that is the widest of several such stretches. But to count as hyperbolic it has to be larger in size than ε₂ in both, and no such range is 0.05 eV wide. Within that stretch it comes nearest at 7.84 eV, where ε is −1.7 + 8.7i along a, −0.77 + 7.3i along b and 1.6 + 8.4i along c."]}, "run_times": {"this_property": ["r²SCAN single point with independent-particle optics (12 atoms, 300 k-points, 99 empty bands): 43 min on 4 vCPUs (AMD EPYC)."]}}